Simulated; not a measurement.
{"formula": "Tl2Mg(CO3)2", "space_group": "R-3", "property": "electric field gradients and quadrupole couplings", "method": {"name": "r²SCAN+rVV10", "program": "dft", "known_error": "In our tests on 74 crystals, 83 quadrupole couplings of various elements lay typically 10% from the measured ones, and within 25% four times in five, though small ones can be far off."}, "notes": ["The gradients are for atoms at rest. Vzz is the tensor's principal value of largest size. A coupling is the size of eQVzz/h, for the isotope's tabulated quadrupole moment Q (Stone, IAEA, INDC(NDS)-0833, 2021).", "Spin–orbit coupling is left out, which can move the gradients at and beside Tl. In our tests it moved some heavy elements' by next to nothing, and Bi's in Bi₂Se₃ by over half.", "We haven't compared a gradient at Tl with measurement, so the known error doesn't cover it.", "The remaining notes are on the crystal's structure and ground state.", "The gap in r²SCAN+rVV10 is typically 20 to 30% too narrow, by our tests.", "With spin–orbit coupling a gap in r²SCAN+rVV10 is usually too narrow, so it needn't be nearer the real one than the gap without."], "caution": "Some of these results are doubtful; see the notes after them.", "structure": {"cell": {"a": 4.961, "c": 22.109}, "sites": [["Tl", "6c", 0, 0, 0.2152], ["Mg", "3a", 0, 0, 0], ["C", "6c", 0, 0, 0.3865], ["O", "18f", 0.047, 0.4488, 0.2789]], "relaxed_in": "r²SCAN+rVV10", "starting_structure": "a calculated one, made by putting other elements into a structure from the Materials Project or the Crystallography Open Database and relaxing it with the learned potential PET-OMat"}, "values": {"sites": {"Tl": {"Vzz_1e21_V_per_m2": -9.02, "asymmetry": 0.0}, "Mg": {"Vzz_1e21_V_per_m2": 0.175, "asymmetry": 0.0, "Vzz_axis": "along c", "isotope": "25Mg", "quadrupole_coupling_size_MHz": 0.842, "highest_NQR_line_MHz": 0.253}, "C": {"Vzz_1e21_V_per_m2": 2.98, "asymmetry": 0.0}, "O": {"Vzz_1e21_V_per_m2": 11.9, "asymmetry": 0.93, "isotope": "17O", "quadrupole_coupling_size_MHz": 7.39, "highest_NQR_line_MHz": 1.98}}}, "ground_state": {"method": "r²SCAN+rVV10", "program": "dft", "energy_above_hull_meV_per_atom": 4, "magnetic_order": "none"}, "notes_on_the_results": {"notes": ["Where the asymmetry is near 1, Vzz's sign and axis say little."]}, "run_times": {"this_property": ["r²SCAN+rVV10 single point with electric field gradients (11 atoms, 256 k-points): 26 s on 4 vCPUs (Intel Xeon)."]}}